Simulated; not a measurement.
{"formula": "InBr3", "space_group": "R-3", "property": "point defect", "of": {"defect": "interstitial In"}, "method": {"name": "HSE06 supercell at one k-point, with the atoms held where r²SCAN+rVV10 left them after a search in PBEsol, and corrected for its size", "program": "VASP 6.6.1, with our DFT code for the band gap and the permittivities, and pydefect 0.10.1 for the correction"}, "notes": ["Charges from +3 to −1 were calculated, in a supercell of 48 atoms whose images lie 12.0 Å apart. There, at one mean-value k-point, away from Γ, VASP relaxed 15 defect structures with PBEsol, and then, with r²SCAN+rVV10, the best at each charge that the defect held. A relaxation stops, often at its first step in the second functional, once it is predicted to gain under 4 meV more in the first or 8 meV in the second, and that gain is counted. One that runs out of steps may have up to 50 meV left. The size correction (after Kumagai and Oba) uses a static permittivity of 4.3 to 8.5 by axis.", "Only the nearest neighbours are listed, so longer bonds may be left out.", "The remaining notes are on the crystal's structure and ground state.", "The gap of a halide in r²SCAN+rVV10 is typically 25 to 35% too narrow, by our tests."], "caution": "Some of these results are doubtful; see the notes after them.", "values": {"host_band_gap_eV": 3.81, "stable_charges": [3, 1, -1], "further_charges_may_be_stable": true, "transition_levels": [{"charges": "+3/+1", "above_valence_band_eV": 1.77, "below_conduction_band_eV": 2.03}, {"charges": "+1/-1", "above_valence_band_eV": 3.24, "below_conduction_band_eV": 0.56}]}, "structure": {"cell": {"a": 6.721, "c": 18.9}, "sites": [["In", "6c", 0, 0, 0.1662], ["Br", "18f", 0.0011, 0.3467, 0.418]], "relaxed_in": "r²SCAN+rVV10", "starting_structure": "a calculated one from the Open Quantum Materials Database"}, "ground_state": {"method": "r²SCAN+rVV10", "program": "our DFT code", "energy_above_hull_meV_per_atom": 0, "magnetic_order": "none"}, "notes_on_the_results": {"notes": ["VASP then ran HSE06 on five of the defect's structures and on the perfect cell, with the atoms held. Those are the states that were stable in r²SCAN or might become so, and the hybrid hasn't tested any other charge. The valence-band top is the perfect cell's highest level, moved by r²SCAN's step from its k-point to the true top, and the gap of 3.8 eV is HSE06's by our DFT code.", "As the Fermi level rises through the gap, the defect's charge goes from +3 to +1, then −1. (+3/+1) lies 1.77 eV above the valence-band top and 2.03 eV below the conduction-band bottom. It takes more than one electron at once, but there the charge +2 lies 0.03 eV higher, so near that a negative U isn't shown. (+1/−1) lies 3.24 eV above the valence-band top and 0.56 eV below the conduction-band bottom. It takes more than one electron at once, but there the charge 0 lies 0.06 eV higher, so near that a negative U isn't shown.", "Counting from the valence-band top, the study from r²SCAN+rVV10's energies, in the same gap, has (+3/+2) at 1.74 eV; (+2/+1) at 1.84 eV; (+1/−1) at 3.19 eV.", "At a charge of +3, it has 6 Br at 2.72 Å. At a charge of +1, it has 6 Br at 2.94 to 3.10 Å. At a charge of −1, it has 1 In at 3.01 Å and 6 Br at 3.02 to 3.18 Å.", "HSE06 often makes so wide a gap too narrow, by a few tenths of an eV or, in the widest, by over 2 eV, so levels may lie further from one edge or both than is given, and one just inside the true gap may be missed."], "on_the_method": {"known_error": "This sort of defect wasn't checked systematically, but donors' levels deeper than 0.1 eV were 0.3 eV from measured ones on average, and anion vacancies' 0.5 eV."}}, "run_times": {"this_property": ["Our DFT code, r²SCAN single point, 2 runs (8 atoms): 6 s (50 k-points) and 9 s (196 k-points) on 4 vCPUs (Intel Xeon).", "Our DFT code, r²SCAN single point with band energies, 4 runs (8 atoms): from 6 s (50 k-points, bands at 18 k-points) to 8 s (50 k-points, bands at 41 k-points) on 4 vCPUs (Intel Xeon), summing to 27 s.", "Our DFT code, HSE06 single point with band energies (8 atoms, 25 k-points, bands at 5 k-points): 52 s on 16 vCPUs (Intel Xeon).", "Our DFT code, r²SCAN DFPT Γ-point phonons, permittivity and Born charges with their ground state (8 atoms, 50 k-points, further k-points of its own for the field's response): 34 s on 16 vCPUs (Intel Xeon).", "pydefect, finite-size charge corrections, 21 runs: 2 to 3 s each on 4 vCPUs, summing to 47 s.", "Its runs, timed or not, include those on the perfect crystal, and the semilocal search for the defect's structures."]}}